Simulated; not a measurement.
{"formula": "Cu(C4H4N2)(SCN)", "space_group": "P2_1", "property": "point defect", "of": {"defect": "Si on N's site", "site": ["N", "2a", 0.2335, 0.8818, 0.2854]}, "method": {"name": "r²SCAN+rVV10 supercell at one k-point, searched from several starting structures in PBEsol, corrected for its size, and set against HSE06's band edges", "program": "VASP 6.6.1, with our DFT code for the band edges and the permittivity, and pydefect 0.10.1 for the correction", "known_error": "Twenty-four acceptors' levels were 0.26 eV from measured ones on average, and mostly too deep; formation energies were 0.5 eV off for Schottky and Frenkel pairs, nearly all in halides, and a like calculation of neutral oxygen vacancies was 0.8 eV off."}, "notes": ["The remaining notes are on the crystal's structure and ground state.", "r²SCAN+rVV10 puts Cu's and Ag's filled d levels too high, so such a compound's gap is typically 0.6 to 1.1 eV too narrow, and can close."], "caution": "Some of these results are doubtful; see the notes after them.", "structure": {"cell": {"a": 3.695, "b": 10.457, "c": 8.198, "beta": 98.17}, "sites": [["Cu", "2a", 0.2016, 0, 0.0967], ["C", "2a", 0.1078, 0.8489, 0.5483], ["C", "2a", 0.194, 0.7192, 0.5462], ["C", "2a", 0.2881, 0.2895, 0.0848], ["C", "2a", 0.3052, 0.6728, 0.404], ["C", "2a", 0.3201, 0.7581, 0.2753], ["N", "2a", 0.1264, 0.928, 0.4229], ["N", "2a", 0.2335, 0.8818, 0.2854], ["N", "2a", 0.2443, 0.1789, 0.097], ["H", "2a", 0.019, 0.893, 0.6557], ["H", "2a", 0.1707, 0.6583, 0.6508], ["H", "2a", 0.3812, 0.5738, 0.3914], ["H", "2a", 0.403, 0.7285, 0.1595], ["S", "2a", 0.3452, 0.4447, 0.0697]], "relaxed_in": "r²SCAN+rVV10", "starting_structure": "a measured one from the Crystallography Open Database"}, "values": {"host_band_gap_eV": 2.5, "stable_charges": null, "transition_levels": [{"charges": "+1/-1", "above_valence_band_eV": null, "below_conduction_band_eV": null}], "formation_energy_with_fermi_level_at_valence_band_top_eV": {"+1": null, "-1": 5.0}, "formation_energy_with_fermi_level_in_mid_gap_eV": 3.74, "growth_for_these_energies": {"chemical_potentials_from_elements_at_0_K_eV": {"Si": -3.0, "N": -0.14}, "in_equilibrium_with": ["the phases into which the crystal would decompose, in its place", "elemental C", "solid NH₃ from the Materials Project", "solid C₃H₆N₆", "solid Si₂N₃H from Alexandria"]}}, "ground_state": {"method": "r²SCAN+rVV10", "program": "our DFT code", "energy_above_hull_meV_per_atom": 309, "magnetic_order": "none"}, "notes_on_the_results": {"notes": ["Charges from +1 to −1 were calculated, in a supercell of 84 atoms whose images lie 9.5 Å apart. There, at one mean-value k-point, away from Γ, VASP relaxed ten defect structures with PBEsol, and then, with r²SCAN+rVV10, the best at each charge that the defect held. A relaxation stops, often at its first step in the second functional, once it is predicted to gain under 4 meV more in the first or 8 meV in the second, and that gain is counted. One that runs out of steps may have up to 50 meV left. The size correction (after Kumagai and Oba) uses a static permittivity of 4.2 to 5.2 by axis. Of three sites it is on the one that is lowest at a charge of −1, by 0.50 and 2.58 eV in PBEsol. Its other charges were started only there, and on another site its levels may differ.", "Aligned by the mean electrostatic potential, HSE06's valence-band top lies 0.59 eV below r²SCAN+rVV10's, and its conduction-band bottom 0.42 eV above r²SCAN+rVV10's, whose gap is 1.49 eV with the supercell's settings. Unless it is said below, a deep level stays put while those edges move, so its depth changes by that edge's shift.", "At a charge of −1, it has 1 N at 1.70 Å and 1 C at 1.80 Å, where N had 1 C at 1.34 Å and 1 N at 1.34 Å, and one H atom has moved 0.9 Å off its site. At a charge of +1, it has 1 N at 1.67 Å and 1 C at 1.76 Å, where N had 1 C at 1.34 Å and 1 N at 1.34 Å, and lies 0.5 Å off the site.", "By these energies the crystal can't form from H₂ and N₂ at 1000 K and 1 bar (−0.71 eV for H and −1.03 eV for N), so, of the growths that its competing phases allow, the one that needs the least of those gases is taken, whether or not it is the best. These energies put the crystal 309 meV per atom above its competing phases of other formulas, so it is taken as level with them, which narrows the chemical potentials' range or fixes them.", "The following capture's numbers are only for information, and aren't settled, since the energy of one of its two charges isn't. At a charge of 0 the defect can capture an electron from the conduction-band bottom, which frees 2.16 eV. The atoms then move, by 2.8 amu^½ Å in mass-weighted distance, and give 0.22 eV to phonons, so the emission peaks at 1.94 eV. Of that relaxation, 0.08 eV is the correction for the cell's size, mostly for the ions' polarisation beyond it. The motion and its forces are only those within the cell. By the forces that set off that motion, the phonons' mean energy is 45 meV, and so the Huang–Rhys factor is 5.0. That makes the band 0.24 eV wide at half its height in the cold, and 0.28 eV at 300 K. The two states' parabolas cross 4.2 eV up, which is the classical barrier to capture without light. Any error in HSE06's gap passes into these energies. This capture is at the level (0/−1), 0.34 eV above the valence-band top and 2.16 eV below the conduction-band bottom. That isn't among the levels above, since the state at a charge of 0 seems to miss being stable by 0.16 eV (which isn't settled) where it comes nearest. In that state, with one unpaired electron and 41% of the atoms' spin on two Cu and one Si, it has 1 N at 1.69 Å and 1 C at 1.79 Å, where N had 1 C at 1.34 Å and 1 N at 1.34 Å.", "This method gives each carrier all of its band edge's move from r²SCAN to HSE06, or none of it, though a carrier may really take a part. Carriers that several atoms near the defect share are given none, which may leave the calculated state too low at a charge of +1. Carriers in a wide orbital are given all of it, which raises the calculated state by 0.6 eV at a charge of 0, and may be too much. So the energy at a charge of +1 or 0 turns on that, and isn't settled. That leaves the list of stable charges and the level (+1/−1) unsettled.", "These numbers aren't settled, and are only for information. The charges that came out stable are +1 and −1. With the Fermi level at the valence-band top, the formation energy came out at 4.00 eV at a charge of +1 and 4.66 eV at 0. Counted from the valence-band top, the runs put the level (+1/−1) at 0.50 eV.", "No growth is in equilibrium with so unstable a crystal. Its own atoms' chemical potentials are on average 0.31 eV higher than those that are used, and one element's may be many times that, which would shift the formation energies, but not the levels. The supercell's shape and volume were held, and the strain around this Si reaches its images, so the formation energies may be too high or too low.", "Only the nearest neighbours are listed, so longer bonds may be left out. HSE06 often makes so wide a gap too narrow, by a few tenths of an eV or, in the widest, by over 2 eV, so levels may lie further from one edge or both than is given, and one just inside the true gap may be missed. The edges' error also passes into the formation energies of charged states, and of those with a shallow or localised carrier.", "The remaining notes are on the crystal's structure and ground state.", "Its volume ends 7% smaller than in the measured structure from which it began. The calculation leaves out thermal and zero-point expansion."]}, "run_times": {"this_property": ["Our DFT code, r²SCAN single point (28 atoms, 36 k-points): 20 s on 4 vCPUs (AMD EPYC).", "Our DFT code, r²SCAN single point (28 atoms, 120 k-points): 16 s on 16 vCPUs (AMD EPYC).", "Our DFT code, r²SCAN single point with band energies, 2 runs (28 atoms, 36 k-points): 10 s (bands at 24 k-points) and 17 s (bands at 98 k-points) on 16 vCPUs (AMD EPYC).", "Our DFT code, r²SCAN single point with band energies (28 atoms, 36 k-points, bands at 10 k-points): 22 s on 4 vCPUs (AMD EPYC).", "Our DFT code, HSE06 single point with band energies (28 atoms, 56 k-points, bands at 3 k-points): 4.8 min on 16 vCPUs (AMD EPYC).", "Our DFT code, r²SCAN single point with band energies (28 atoms, 72 k-points, bands at 4 k-points): 9 s on 16 vCPUs (AMD EPYC).", "Our DFT code, r²SCAN DFPT Γ-point phonons, permittivity and Born charges with their ground state (28 atoms, 72 k-points, further k-points of its own for the field's response): 1.8 min on 16 vCPUs (AMD EPYC).", "pydefect, finite-size charge corrections, 12 runs: 2 to 3 s each on 4 vCPUs, summing to 30 s.", "Its runs, timed or not, include those on the perfect crystal, and any on an element, but not those behind its hull of competing phases."]}}